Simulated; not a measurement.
{"formula": "PaFe4P12", "space_group": "Im-3", "property": "relaxed structure and formation energy", "method": {"name": "r²SCAN", "program": "dft", "known_error": "On compounds of Pa to Cm in our tests, with or without rVV10, it missed over 50 measured formation enthalpies by 0.07 to 0.08 eV per atom and 147 volumes by 2.2% on average. Its competing phases and elements may have used any of our builds. Put on one zero, their energies agreed within 0.13 meV per atom in nine of ten, but about one magnetic run in fifty ended in another state."}, "notes": ["A learned potential took the relaxation's first steps, and DFT finished it. No distortion of lower symmetry was looked for, except any that an order of spins or orbitals brings, so the crystal may be unstable against one.", "The values with spin–orbit coupling rest on a further run, with no atom moved and the spins started along c. All the others leave it out. With Pa to Cm we haven't tested the coupling's effect on the formation energy against measurement, and it can differ much between functionals and between programs.", "The hull is built from a list of measured and predicted phases of these elements, in the same method. Most of those were relaxed by a learned potential and then loosely by DFT, which in a few left the potential's cell as it was.", "In our tests the cohesive energies of 22 transition metals missed by 0.4 eV per atom on average, and a compound carries its elements' errors in proportion.", "In our tests the cohesive energies of Th to Cm missed by up to 1 eV per atom.", "Our list of phases has no other structure of this formula, so none was compared.", "Few compounds of Pa have been made, so a missing competing phase is likelier than usual.", "r²SCAN puts the magnetic metals Cr, Fe and Co too low in energy beside many of their compounds, so one that has been made can seem unstable, most of all where that element is among its competing phases. In our tests, the formation energies of CoSb, Co₂P, Zr₂Co, HfCo₂, FeGe, FeSi and Cr₃Si lay about 0.1 to 0.2 eV per atom above measured ones, but those of Pt's alloys with Cr or Fe (CrPt₃, FePt, FePt₃ and Fe₃Pt) lay about as far below.", "A partly filled 5f shell has several states in r²SCAN, and a calculation can end in one that is up to 0.1 eV per atom above the lowest, with another gap and another ranking of the magnetic orders.", "The moments on protactinium are the spins alone, without the orbital moment, which opposes the spin and is usually as large or larger. The real moments on protactinium, and their order, may be quite different, or they may vanish.", "Protactinium has no stable isotope, so this crystal is radioactive.", "Its two gaps alone don't show whether spin–orbit coupling has inverted the bands.", "r²SCAN can choose the wrong magnetic order, or give one to a crystal that really has none."], "caution": "Some of these results are doubtful; see the notes after them.", "values": {"formation_energy_eV_per_atom": -0.556, "energy_above_hull_meV_per_atom": 0, "cohesive_energy_eV_per_atom": 4.42, "band_gap_eV": 0.17, "gap_is_direct": false, "least_direct_gap_eV": 0.22, "density_g_per_cm3": 5.88, "volume_Å3_per_atom": 13.72, "magnetic_order": "ferromagnetic", "kind_of_order_is_decided_in_this_method": false, "net_moment_μB_per_formula_unit": 1.0, "formation_energy_with_spin_orbit_eV_per_atom": -0.555, "band_gap_with_spin_orbit_eV": 0.12, "dimensions_of_bonding": 3, "is_polar": false, "nearest_neighbours_Å": {"Fe–P": 2.22, "Pa–P": 2.96}, "neighbours": {"Pa": "12 P at 2.96 Å and 8 Fe at 3.36 Å [distorted PaP₁₂ icosahedron]", "Fe": "6 P at 2.22 Å and 2 Pa at 3.36 Å [FeP₆ octahedron, angles 83 to 97°]", "P": "2 Fe at 2.22 Å, 2 P at 2.33 and 2.34 Å and 1 Pa at 2.96 Å"}, "shortest_distances_of_other_pairs_Å": {"Fe–Fe": 3.88}, "lowest_mixture_of_other_formulas": [{"formula": "FeP2", "space_group": "Pnnm", "share_of_atoms": 0.529, "formation_energy_eV_per_atom": -0.433, "structure_is_from": "the Materials Project"}, {"formula": "FeP4", "space_group": "C2/c", "share_of_atoms": 0.294, "formation_energy_eV_per_atom": -0.353, "structure_is_from": "the Materials Project"}, {"formula": "PaP2", "space_group": "I4mm", "share_of_atoms": 0.176, "formation_energy_eV_per_atom": -1.168, "structure_is_by_analogy": true}], "energy_above_that_mixture_meV_per_atom": -17}, "structure": {"cell": {"a": 7.755}, "sites": [["Pa", "2a", 0, 0, 0], ["Fe", "8c", 0.25, 0.25, 0.25], ["P", "24g", 0, 0.1511, 0.3501]], "relaxed_in": "r²SCAN", "before_relaxation": {"source": "a calculated one from the Alexandria database", "space_group": "Im-3", "cell": {"a": 7.773}, "sites": [["Pa", "2a", 0, 0, 0], ["Fe", "8c", 0.25, 0.25, 0.25], ["P", "24g", 0, 0.1514, 0.3496]]}}, "notes_on_the_results": {"notes": ["Opposed spins lay about as low or lower in the rougher runs, and that order may not have been relaxed in the structure by which parallel spins then gained, so the kind of order isn't decided.", "Through its 12 P, Pa shares faces with 8 Fe. Through its 6 P, Fe shares faces with 2 Pa, and corners with 6 Fe (Fe–P–Fe 121°).", "The formation energy is relative to tetragonal Pa, ferromagnetic bcc Fe and black P (measured enthalpies usually start from red P or else from white P, which lies higher).", "The relaxed crystal is itself among the listed phases, one built by analogy with a form of UFe₄P₁₂.", "A distortion to a lower symmetry shifts atoms by up to 0.01 Å, which is averaged out in the structure that is given.", "The band gap is indirect, from N to a point near k = (0.56, 0, 0.32). Both edges of the gap belong to the majority spin. The least direct gap within one spin lies at a point near k = (0.56, 0, 0.32). Here k is in the reciprocal axes of the conventional cell.", "In r²SCAN, a gap as narrow as this crystal's is often half the real one, or less."]}, "run_times": {"relaxation_and_ground_state": ["The learned potential PET-OMat, first guess at the structure, which DFT may not use (17 atoms): 10 s on 4 vCPUs (Intel Xeon).", "r²SCAN single point, 5 runs (17 atoms, spin-polarised): from 43 s (4×4×4 k-mesh) to 60 s (108 k-points, light settings) on 4 vCPUs (Intel Xeon), summing to 4.3 min.", "r²SCAN single point, 3 runs (spin-polarised): from 18 s (34 atoms, 54 k-points, light settings) to 41 s (34 atoms, 108 k-points, light settings) on 16 vCPUs, summing to 78 s.", "r²SCAN relaxation (17 atoms, 6×6×6 k-mesh, spin-polarised, 4 steps): 87 s on 16 vCPUs (Intel Xeon).", "r²SCAN single point (17 atoms, 6×6×6 k-mesh, light settings): 17 s on 4 vCPUs (Intel Xeon).", "r²SCAN single point, 7 runs (spin-polarised): from 12 s (17 atoms, 5×5×5 k-mesh, light settings) to 82 s (34 atoms, 108 k-points, light settings) on 16 vCPUs, summing to 3.8 min.", "r²SCAN relaxation (34 atoms, 48 k-points, spin-polarised, 5 steps): 42 s on 16 vCPUs (AMD EPYC).", "r²SCAN single point with band energies, 4 runs (17 atoms, spin-polarised): from 13 s (180 k-points, bands at 30 k-points) to 2.5 min (180 k-points, bands at 172 k-points) on 16 vCPUs, summing to 3.3 min.", "r²SCAN+SOC single point with band energies, 2 runs (17 atoms, 60 k-points): 21 s (bands at 18 k-points) and 32 s (with a search for the band edges over many further k-points) on 16 vCPUs (AMD EPYC).", "Together these used 3.4 vCPU-hours."]}}